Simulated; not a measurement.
{"formula": "PtSnSb", "space_group": "P2_1/c", "property": "plasma frequency and Fermi velocity", "method": {"name": "r²SCAN", "program": "The DFT code and BoltzTraP2 26.3.1", "known_error": "In our tests on 28 metals, its plasma frequencies missed the measured ones by 13% in the median and were mostly too high, most of all in the magnets Fe and FeSn, at 1.7 and 2.6 times the measured."}, "notes": ["BoltzTraP2 interpolated the bands from 1526 irreducible k-points. The sums over the Fermi surface are at 300 K, without spin–orbit coupling. The plasma frequency is Drude's, unscreened. All electrons are taken to have one mean free path λ, which isn't calculated. Correlations that make electrons heavier are left out."], "values": {"plasma_frequency_eV": 4.56, "rms_fermi_velocity_1e5_m_per_s": 7.95, "resistivity_times_mean_free_path_1e-16_ohm_m2": 20.2, "lowest_plasma_frequency_eV": 3.17, "highest_plasma_frequency_eV": 5.26, "resistivity_times_mean_free_path_along_best_axis_1e-16_ohm_m2": 15.7, "resistivity_times_mean_free_path_along_worst_axis_1e-16_ohm_m2": 37.6}, "structure": {"cell": {"a": 6.68, "b": 6.737, "c": 6.692, "beta": 110.29}, "sites": [["Pt", "4e", 0.2441, 0.0015, 0.2467], ["Sn", "4e", 0.3529, 0.6429, 0.1451], ["Sb", "4e", 0.1539, 0.1344, 0.8473]], "relaxed_in": "r²SCAN", "starting_structure": "a calculated one from the Alexandria database"}, "ground_state": {"method": "r²SCAN", "program": "dft", "energy_above_hull_meV_per_atom": 0, "magnetic_order": "none"}, "notes_on_the_results": {"notes": ["The plasma frequency is 5.26 eV at 18° from c, 4.98 at 18° from the normal to the bc plane and 3.17 along b, with a root mean square of 4.56. On their own k-mesh, these sums have 0.30 states per eV and atom at the Fermi level.", "The resistivity times λ is 15.7 × 10⁻¹⁶ Ω m² at 10° from c, 17.1 at 10° from the normal to the bc plane and 37.6 along b, with a harmonic mean of 20.2."]}, "run_times": {"this_property": ["r²SCAN single point with band energies, 8 runs (12 atoms, 150 k-points): from 10 s (bands at 87 k-points) to 43 s (bands at 763 k-points) on 16 vCPUs (AMD EPYC), summing to 3.7 min.", "BoltzTraP2, band interpolation and Boltzmann transport, 4 runs (12 atoms, 5 bands): from 6 s (87 irreducible k-points) to 15 s (1,526 irreducible k-points) on 4 vCPUs (AMD EPYC), summing to 39 s.", "Together these used 62 vCPU-minutes."]}}